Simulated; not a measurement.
{"formula": "YSc4Al5", "space_group": "P4/mmm", "property": "vacancy", "of": {"defect": "Y vacancy", "ends_as": "Sc on Y's site beside a vacancy of Sc", "charge": 0}, "method": {"name": "r²SCAN supercell, relaxed in a fixed cell", "program": "dft", "known_error": "In 25 pure metals the vacancy's energy was 0.3 eV from the measured one on average and up to 1.1 eV off; no alloy or metallic compound was checked, and of magnetic compounds only two oxides, whose O vacancies were 0.3 and 0.9 eV too high."}, "notes": ["It is in a supercell of 80 atoms that repeats every 9.7 Å.", "In the compound the chemical potential of Y is at most its element's, and wherever it is lower, the vacancy costs less by as much."], "values": {"formation_energy_with_its_atom_put_in_its_element_eV": 1.16, "the_same_with_no_atom_moved_eV": 2.08, "element_as": "hcp Y (space group P6_3/mmc, ferromagnetic in r²SCAN, unlike the real metal; the moments lower that metal by about 40 meV per Y atom)", "change_of_net_moment_muB": 0.0}, "structure": {"cell": {"a": 3.424, "c": 17.028}, "sites": [["Y", "1a", 0, 0, 0], ["Sc", "2g", 0, 0, 0.2098], ["Sc", "2g", 0, 0, 0.4034], ["Al", "1d", 0.5, 0.5, 0.5], ["Al", "2h", 0.5, 0.5, 0.1146], ["Al", "2h", 0.5, 0.5, 0.3067]], "relaxed_in": "r²SCAN", "starting_structure": "a calculated one from the Alexandria database"}, "ground_state": {"method": "r²SCAN", "program": "dft", "energy_above_hull_meV_per_atom": 21, "magnetic_order": "none"}, "notes_on_the_results": {"notes": ["Relaxing moves the nearest atoms: 8 Al by between 0.18 Å inwards and 0.01 Å outwards; 4 Y by 0.10 Å inwards; 2 Sc by 0.05 to 3.42 Å inwards. One Sc atom moves into the empty site and leaves its own, so the defect is an antisite beside a vacancy of Sc. The distances that shorten by 0.4 Å or more, to under 3.6 Å, are 4 Sc–Y from 4.95 to 3.33 Å, 1 Sc–Sc from 7.14 to 3.37 Å, 4 Al–Sc from 6.03 to 3.03 Å and 4 Al–Al from 3.42 to 2.92 Å.", "One Sc lies 9.5 Å away, about as far as the supercell reaches, yet its bond to one Sc, which is 7.7 Å from the defect, goes from 3.30 to 3.40 Å. So the distortion may be that of the defect and its copies together, and a lone one's may differ. Those distances are from the nearer of the moved atom's old and new sites. A learned potential (PET-OMat) gave DFT its first guess, and found no other low minimum by pushing the atoms around this vacancy. The potential also relaxed nearby atoms of other elements into the empty site. Only its lowest result was a further starting structure for DFT, with one Sc moved in from 3.6 Å away. That led to the lowest form. A form with the site still empty could persist behind a barrier, which wasn't calculated. Such a search can miss a still lower form. Also relaxed: the same site from its first guess, 0.59 eV higher (its largest move is Al's 0.13 Å)."]}, "run_times": {"this_property": ["The learned potential PET-OMat, relaxations of a supercell with a vacancy (79 atoms, 1 defect position): 30 s on 16 vCPUs (AMD EPYC).", "r²SCAN relaxation in a fixed cell (79 atoms, 18 k-points, 5 steps): 25 s on 16 vCPUs (AMD EPYC).", "r²SCAN single point, 4 runs (79 atoms): from 17 s (18 k-points) to 44 s (18 k-points, spin-polarised) on 16 vCPUs (AMD EPYC), summing to 2.2 min.", "r²SCAN single point, 2 runs (10 atoms): 11 s (144 k-points) and 20 s (800 k-points) on 4 vCPUs (AMD EPYC).", "r²SCAN relaxation in a fixed cell, 2 runs (18 k-points, 5 steps): 7.9 min (79 atoms) and 10 min (80 atoms) on 4 vCPUs (Intel Xeon).", "r²SCAN single point, 2 runs (79 atoms, 18 k-points, spin-polarised): 3.0 to 4.2 min each on 16 vCPUs (Intel Xeon).", "r²SCAN single point (79 atoms, 100 k-points): 15 min on 4 vCPUs (Intel Xeon).", "Together these used 5.0 vCPU-hours.", "Its runs, timed or not, include those on the perfect crystal, but not any shared ones behind its element's energy.", "Besides those, the learned potential PET-OMat, relaxations with an atom of another element moved into the empty site: 21 min on 16 vCPUs (AMD EPYC), for 64 vacancies at once."]}}